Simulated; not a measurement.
{"formula": "Ti3Al", "space_group": "P6_3/mmc", "property": "a calculation that gave no result", "of": {"calculation": "a core-hole calculation", "settings": {"element": "Ti", "functional": "hse06"}}, "method": {"name": "a core-hole calculation in HSE06, for the crystal as relaxed in r²SCAN", "program": "our DFT code"}, "caution": "The crystal's structure or ground state is in some doubt; see the notes after the results.", "structure": {"cell": {"a": 5.747, "c": 4.631}, "sites": [["Ti", "6h", 0.8298, 0.6596, 0.25], ["Al", "2c", "1/3", "2/3", 0.25]], "relaxed_in": "r²SCAN", "starting_structure": "a calculated one from the Materials Project"}, "ground_state": {"method": "r²SCAN", "program": "our DFT code", "energy_above_hull_meV_per_atom": 0, "magnetic_order": "none"}, "notes_on_the_results": {"notes": ["Our DFT code gave no binding energy, since with the hole the supercell's moments or occupations changed by more than it allows for a hole.", "The remaining notes are on the crystal's structure and ground state.", "Only estimates put some other structures of this formula higher, so one may still be lower. They rest partly on a stored DFT result in VASP's r²SCAN, shifted by a fit to the scale of our DFT code's r²SCAN, and partly on a structure that a learned potential relaxed, and DFT didn't."]}, "run_times": {"this_calculation": ["Our DFT code, HSE06 single point (8 atoms, 384 k-points): 2.2 min on 16 vCPUs (AMD EPYC).", "Our DFT code, HSE06 ΔSCF core-level binding energy from a ground state and a spin-polarised core-hole run, with its final state rejected (48 atoms, 4×4×4 k-mesh): 3.9 h on 32 vCPUs (AMD EPYC).", "Together these used 125 vCPU-hours."]}}